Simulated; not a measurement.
{"formula": "Sr2RhPaO6", "space_group": "Fm-3m", "property": "Bader charges", "method": {"name": "r²SCAN, with Bader's analysis of the density", "program": "our DFT code", "known_error": "In our tests on over 100 crystals, our DFT code's and VASP's mean charges of an element differed by 0.01 e in the median, and by about 0.3 e at most, in perchlorates, where our DFT code's match a calculation with all the electrons."}, "notes": ["A Bader charge is not an oxidation state: in a salt it's usually smaller, and in an alloy it also counts how the atoms share the space.", "Our own script averages the atoms' charges, and gives any maximum of the density on a bond between two like atoms of a non-metal or metalloid to those atoms.", "The values leave out spin–orbit coupling.", "The remaining notes are on the crystal's structure and ground state.", "Few compounds of Pa have been made, so a missing competing phase is likelier than usual.", "Where empty 5f levels set the gap, that in r²SCAN can be far narrower than a hybrid functional's, and we haven't tested it against measurement."], "structure": {"cell": {"a": 8.293}, "sites": [["Sr", "8c", 0.25, 0.25, 0.25], ["Rh", "4a", 0, 0, 0], ["Pa", "4b", 0.5, 0.5, 0.5], ["O", "24e", 0.2424, 0, 0]], "relaxed_in": "r²SCAN", "starting_structure": "a calculated one from the Alexandria database"}, "values": {"mean_charges_e": {"Sr": 1.65, "Rh": 1.42, "Pa": 2.81, "O": -1.26}, "mean_basin_volumes_Å3": {"Sr": 17.6, "Rh": 11.3, "Pa": 14.7, "O": 13.6}}, "ground_state": {"method": "r²SCAN", "program": "our DFT code", "energy_above_hull_meV_per_atom": 37, "magnetic_order": "none"}, "run_times": {"this_property": ["Our DFT code, r²SCAN single point with Bader charges (10 atoms, 7×7×7 k-mesh): 20 s on 4 vCPUs (Intel Xeon)."]}}